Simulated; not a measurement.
{"material": "amorphous Zr₀.₈Mg₀.₂O₁.₅₄N₀.₁₇ on GaN", "family": "amorphous insulators on GaN and silicon carbide", "design": {"channel": "GaN", "host": "Zr", "guest": "Mg", "share": 0.2, "nitrogen": 0.1}, "what": "one periodic stack of amorphous Zr₀.₈Mg₀.₂O₁.₅₄N₀.₁₇ and GaN(0001), with two interfaces", "formula": "Ga120Mg8Zr32H18N128O69", "method": "Quenched from the melt with the learned potential PET-MAD, and partly relaxed in r²SCAN with the channel's inner planes held. The barriers use this stack's line-up, HSE06 edges for the channel, and dielectric-dependent PBE0 edges for the vibrating glass. The channel is two mirrored halves, whose backs are capped with hydrogen and face each other across a gap.", "check_against_measurements": {"summary": "Barriers for holes were compared with 18 photoemission values from three groups, mostly of simple oxides on GaN. A change of insulator within one group's values was 0.63 eV off, against 1.03 eV for predicting no change, but among the metal oxides alone it was hardly better than predicting no change. Barriers for electrons failed the same check (1.6 eV off, no better than no change), and oxynitrides, the interface's own dipole and the other properties are unchecked.", "properties": {"barrier for holes": {"bar": "missed, with an error in a change of 0.63 eV, where 0.5 was allowed and predicting no change gives 1.03", "least_change_taken_as_resolved": "0.65 eV"}}, "failed": {"barrier for electrons": "an error in a change of 1.63 eV, against a bar of 0.50 and 1.60 for predicting no change"}}, "known_limit": "Against 12 measured cases on GaN and SiC, ten of this method's conduction edges were within about 0.8 eV, as often high as low. MgO's was about 3 eV too low, and that of an oxide of Al and Ti 1.5 eV too high. So a change in the barrier for electrons between insulators was no better than predicting none.", "caveats": ["By our own rule, a cell is partly crystallised if its cations' strongest Bragg peak is over half a perfect crystal's. Glassy ones have 0.15 to 0.4 of it, and some lie between.", "The hybrid's gaps of these glasses can miss those of real films by about 2 eV either way. Silica's is 9.9 eV against a measured 8.9 (Afanas'ev and Stesmans, 2000), and MgO's barriers on GaN are 2.3 eV for holes and 0.1 for electrons, against a measured 1.2 and 2.8 (Supardan and colleagues, 2019)."], "against_photoemission": "This very pair wasn't compared. In the check's ZrO₂ on GaN, the insulator's conduction edge over the channel's valence edge is 0.32 eV below one group's measured value, and the barrier for holes is 0.75 eV above one group's measured value. Nitrogen moves the valence edge, and this design may miss by another amount.", "quench_ps": 13.8, "partly_crystallised": false, "strongest_bragg_peak_of_the_cations": 0.392, "barriers_ev": {"electrons": 1.317, "holes": 0.546}, "r2scan_gap_at_one_k_point_ev": 2.329, "largest_force_left_ev_angstrom": 0.139, "structure_from_learned_potential": {"lattice_angstrom": [[9.567, 5.524, 0.0], [-9.567, 5.524, 0.0], [0.0, 0.0, 45.001]], "sites_fractional": [["Ga", 0.0005, 0.5013, 0.6251], ["Ga", 0.1684, 0.8347, 0.6228], ["Ga", 0.9997, 0.0035, 0.6224], ["Ga", 0.1634, 0.334, 0.6226], ["Ga", 0.335, 0.6716, 0.6249], ["Ga", 0.3335, 0.1709, 0.6227], ["Ga", 0.4997, 0.5008, 0.6233], ["Ga", 0.6669, 0.8335, 0.6252], ["Ga", 0.4995, 0.002, 0.6223], ["Ga", 0.6667, 0.3371, 0.6216], ["Ga", 0.8298, 0.6667, 0.6243], ["Ga", 0.8317, 0.17, 0.6239], ["N", 0.1674, 0.6673, 0.6096], ["N", 0.3331, 0.0021, 0.609], ["N", 0.1652, 0.1681, 0.6085], ["N", 0.3321, 0.5028, 0.6105], ["N", 0.5012, 0.8358, 0.6095], ["N", 0.5009, 0.3374, 0.6079], ["N", 0.6655, 0.6678, 0.6093], ["N", 0.8314, 0.0018, 0.6101], ["N", 0.6663, 0.1679, 0.6089], ["N", 0.8354, 0.5043, 0.6096], ["N", 0.9987, 0.8346, 0.6101], ["N", 0.9981, 0.3345, 0.6091], ["Ga", 0.1668, 0.6662, 0.5662], ["Ga", 0.3333, 0.0002, 0.5656], ["Ga", 0.1666, 0.1668, 0.5654], ["Ga", 0.3334, 0.5008, 0.5663], ["Ga", 0.5002, 0.8332, 0.5661], ["Ga", 0.5002, 0.3342, 0.5652], ["Ga", 0.6666, 0.6669, 0.566], ["Ga", 0.8325, 0.0001, 0.5662], ["Ga", 0.6669, 0.1666, 0.5655], ["Ga", 0.8343, 0.5011, 0.5661], ["Ga", 0.9996, 0.8332, 0.5661], ["Ga", 0.9996, 0.3337, 0.5659], ["N", 0.0, 0.5, 0.5516], ["N", 0.1667, 0.8333, 0.5516], ["N", 0.0, 0.0, 0.5516], ["N", 0.1667, 0.3333, 0.5516], ["N", 0.3333, 0.6667, 0.5516], ["N", 0.3333, 0.1667, 0.5516], ["N", 0.5, 0.5, 0.5516], ["N", 0.6667, 0.8333, 0.5516], ["N", 0.5, 0.0, 0.5516], ["N", 0.6667, 0.3333, 0.5516], ["N", 0.8333, 0.6667, 0.5516], ["N", 0.8333, 0.1667, 0.5516], ["Ga", 0.0, 0.5, 0.5081], ["Ga", 0.1667, 0.8333, 0.5081], ["Ga", 0.0, 0.0, 0.5081], ["Ga", 0.1667, 0.3333, 0.5081], ["Ga", 0.3333, 0.6667, 0.5081], ["Ga", 0.3333, 0.1667, 0.5081], ["Ga", 0.5, 0.5, 0.5081], ["Ga", 0.6667, 0.8333, 0.5081], ["Ga", 0.5, 0.0, 0.5081], ["Ga", 0.6667, 0.3333, 0.5081], ["Ga", 0.8333, 0.6667, 0.5081], ["Ga", 0.8333, 0.1667, 0.5081], ["N", 0.1667, 0.6667, 0.4938], ["N", 0.3333, 1.0, 0.4938], ["N", 0.1667, 0.1667, 0.4938], ["N", 0.3333, 0.5, 0.4938], ["N", 0.5, 0.8333, 0.4938], ["N", 0.5, 0.3333, 0.4938], ["N", 0.6667, 0.6667, 0.4938], ["N", 0.8333, 1.0, 0.4938], ["N", 0.6667, 0.1667, 0.4938], ["N", 0.8333, 0.5, 0.4938], ["N", 0.0, 0.8333, 0.4938], ["N", 1.0, 0.3333, 0.4938], ["Ga", 0.1667, 0.6667, 0.4503], ["Ga", 0.3333, 1.0, 0.4503], ["Ga", 0.1667, 0.1667, 0.4503], ["Ga", 0.3333, 0.5, 0.4503], ["Ga", 0.5, 0.8333, 0.4503], ["Ga", 0.5, 0.3333, 0.4503], ["Ga", 0.6667, 0.6667, 0.4503], ["Ga", 0.8333, 1.0, 0.4503], ["Ga", 0.6667, 0.1667, 0.4503], ["Ga", 0.8333, 0.5, 0.4503], ["Ga", 0.0, 0.8333, 0.4503], ["Ga", 1.0, 0.3333, 0.4503], ["N", 0.0, 0.5, 0.4361], ["N", 0.1667, 0.8333, 0.4361], ["N", 0.0, 0.0, 0.4361], ["N", 0.1667, 0.3333, 0.4361], ["N", 0.3333, 0.6667, 0.4361], ["N", 0.3333, 0.1667, 0.4361], ["N", 0.5, 0.5, 0.4361], ["N", 0.6667, 0.8333, 0.4361], ["N", 0.5, 0.0, 0.4361], ["N", 0.6667, 0.3333, 0.4361], ["N", 0.8333, 0.6667, 0.4361], ["N", 0.8333, 0.1667, 0.4361], ["Ga", 0.0, 0.5, 0.3926], ["Ga", 0.1667, 0.8333, 0.3926], ["Ga", 0.0, 0.0, 0.3926], ["Ga", 0.1667, 0.3333, 0.3926], ["Ga", 0.3333, 0.6667, 0.3926], ["Ga", 0.3333, 0.1667, 0.3926], ["Ga", 0.5, 0.5, 0.3926], ["Ga", 0.6667, 0.8333, 0.3926], ["Ga", 0.5, 0.0, 0.3926], ["Ga", 0.6667, 0.3333, 0.3926], ["Ga", 0.8333, 0.6667, 0.3926], ["Ga", 0.8333, 0.1667, 0.3926], ["N", 0.1667, 0.6667, 0.3784], ["N", 0.3333, 1.0, 0.3784], ["N", 0.1667, 0.1667, 0.3784], ["N", 0.3333, 0.5, 0.3784], ["N", 0.5, 0.8333, 0.3784], ["N", 0.5, 0.3333, 0.3784], ["N", 0.6667, 0.6667, 0.3784], ["N", 0.8333, 1.0, 0.3784], ["N", 0.6667, 0.1667, 0.3784], ["N", 0.8333, 0.5, 0.3784], ["N", 0.0, 0.8333, 0.3784], ["N", 1.0, 0.3333, 0.3784], ["H", 0.3333, 1.0, 0.3557], ["H", 0.1667, 0.1667, 0.3557], ["H", 0.3333, 0.5, 0.3557], ["H", 0.5, 0.8333, 0.3557], ["H", 0.6667, 0.6667, 0.3557], ["H", 0.6667, 0.1667, 0.3557], ["H", 0.8333, 0.5, 0.3557], ["H", 0.0, 0.8333, 0.3557], ["H", 1.0, 0.3333, 0.3557], ["Ga", 0.998, 0.5004, 0.0009], ["Ga", 0.1684, 0.8346, 0.0016], ["Ga", 0.9974, 0.0019, 0.9992], ["Ga", 0.166, 0.3332, 0.0004], ["Ga", 0.3327, 0.6671, 0.0078], ["Ga", 0.3306, 0.165, 0.0008], ["Ga", 0.5009, 0.5014, 0.9965], ["Ga", 0.6689, 0.8353, 0.9986], ["Ga", 0.5037, 0.0066, 0.0006], ["Ga", 0.6669, 0.3371, 0.0006], ["Ga", 0.8358, 0.6678, 0.9986], ["Ga", 0.8348, 0.1705, 0.9995], ["N", 0.1658, 0.6668, 0.0157], ["N", 0.3348, 0.0007, 0.0151], ["N", 0.165, 0.166, 0.0148], ["N", 0.3357, 0.501, 0.0141], ["N", 0.501, 0.836, 0.0136], ["N", 0.4969, 0.3349, 0.0132], ["N", 0.6672, 0.667, 0.0124], ["N", 0.8324, 0.0027, 0.0142], ["N", 0.6693, 0.1701, 0.0147], ["N", 0.8338, 0.5029, 0.0148], ["N", 0.0014, 0.8368, 0.0137], ["N", 0.0001, 0.3351, 0.0146], ["Ga", 0.1649, 0.6664, 0.0591], ["Ga", 0.3337, 0.0004, 0.0581], ["Ga", 0.166, 0.1658, 0.0577], ["Ga", 0.334, 0.498, 0.0582], ["Ga", 0.5024, 0.8357, 0.0582], ["Ga", 0.4996, 0.3338, 0.0571], ["Ga", 0.6668, 0.6664, 0.0565], ["Ga", 0.8338, 0.0009, 0.0574], ["Ga", 0.6679, 0.1677, 0.0578], ["Ga", 0.8333, 0.5006, 0.0578], ["Ga", 0.9995, 0.834, 0.0573], ["Ga", 0.9996, 0.3331, 0.0577], ["N", 0.0, 0.5, 0.0719], ["N", 0.1667, 0.8333, 0.0719], ["N", 0.0, 0.0, 0.0719], ["N", 0.1667, 0.3333, 0.0719], ["N", 0.3333, 0.6667, 0.0719], ["N", 0.3333, 0.1667, 0.0719], ["N", 0.5, 0.5, 0.0719], ["N", 0.6667, 0.8333, 0.0719], ["N", 0.5, 0.0, 0.0719], ["N", 0.6667, 0.3333, 0.0719], ["N", 0.8333, 0.6667, 0.0719], ["N", 0.8333, 0.1667, 0.0719], ["Ga", 0.0, 0.5, 0.1154], ["Ga", 0.1667, 0.8333, 0.1154], ["Ga", 0.0, 0.0, 0.1154], ["Ga", 0.1667, 0.3333, 0.1154], ["Ga", 0.3333, 0.6667, 0.1154], ["Ga", 0.3333, 0.1667, 0.1154], ["Ga", 0.5, 0.5, 0.1154], ["Ga", 0.6667, 0.8333, 0.1154], ["Ga", 0.5, 0.0, 0.1154], ["Ga", 0.6667, 0.3333, 0.1154], ["Ga", 0.8333, 0.6667, 0.1154], ["Ga", 0.8333, 0.1667, 0.1154], ["N", 0.1667, 0.6667, 0.1297], ["N", 0.3333, 1.0, 0.1297], ["N", 0.1667, 0.1667, 0.1297], ["N", 0.3333, 0.5, 0.1297], ["N", 0.5, 0.8333, 0.1297], ["N", 0.5, 0.3333, 0.1297], ["N", 0.6667, 0.6667, 0.1297], ["N", 0.8333, 1.0, 0.1297], ["N", 0.6667, 0.1667, 0.1297], ["N", 0.8333, 0.5, 0.1297], ["N", 0.0, 0.8333, 0.1297], ["N", 1.0, 0.3333, 0.1297], ["Ga", 0.1667, 0.6667, 0.1731], ["Ga", 0.3333, 1.0, 0.1731], ["Ga", 0.1667, 0.1667, 0.1731], ["Ga", 0.3333, 0.5, 0.1731], ["Ga", 0.5, 0.8333, 0.1731], ["Ga", 0.5, 0.3333, 0.1731], ["Ga", 0.6667, 0.6667, 0.1731], ["Ga", 0.8333, 1.0, 0.1731], ["Ga", 0.6667, 0.1667, 0.1731], ["Ga", 0.8333, 0.5, 0.1731], ["Ga", 0.0, 0.8333, 0.1731], ["Ga", 1.0, 0.3333, 0.1731], ["N", 0.0, 0.5, 0.1874], ["N", 0.1667, 0.8333, 0.1874], ["N", 0.0, 0.0, 0.1874], ["N", 0.1667, 0.3333, 0.1874], ["N", 0.3333, 0.6667, 0.1874], ["N", 0.3333, 0.1667, 0.1874], ["N", 0.5, 0.5, 0.1874], ["N", 0.6667, 0.8333, 0.1874], ["N", 0.5, 0.0, 0.1874], ["N", 0.6667, 0.3333, 0.1874], ["N", 0.8333, 0.6667, 0.1874], ["N", 0.8333, 0.1667, 0.1874], ["Ga", 0.0, 0.5, 0.2309], ["Ga", 0.1667, 0.8333, 0.2309], ["Ga", 0.0, 0.0, 0.2309], ["Ga", 0.1667, 0.3333, 0.2309], ["Ga", 0.3333, 0.6667, 0.2309], ["Ga", 0.3333, 0.1667, 0.2309], ["Ga", 0.5, 0.5, 0.2309], ["Ga", 0.6667, 0.8333, 0.2309], ["Ga", 0.5, 0.0, 0.2309], ["Ga", 0.6667, 0.3333, 0.2309], ["Ga", 0.8333, 0.6667, 0.2309], ["Ga", 0.8333, 0.1667, 0.2309], ["N", 0.1667, 0.6667, 0.2451], ["N", 0.3333, 1.0, 0.2451], ["N", 0.1667, 0.1667, 0.2451], ["N", 0.3333, 0.5, 0.2451], ["N", 0.5, 0.8333, 0.2451], ["N", 0.5, 0.3333, 0.2451], ["N", 0.6667, 0.6667, 0.2451], ["N", 0.8333, 1.0, 0.2451], ["N", 0.6667, 0.1667, 0.2451], ["N", 0.8333, 0.5, 0.2451], ["N", 0.0, 0.8333, 0.2451], ["N", 1.0, 0.3333, 0.2451], ["H", 0.3333, 1.0, 0.2677], ["H", 0.1667, 0.1667, 0.2677], ["H", 0.3333, 0.5, 0.2677], ["H", 0.5, 0.8333, 0.2677], ["H", 0.6667, 0.6667, 0.2677], ["H", 0.6667, 0.1667, 0.2677], ["H", 0.8333, 0.5, 0.2677], ["H", 0.0, 0.8333, 0.2677], ["H", 1.0, 0.3333, 0.2677], ["O", 0.2503, 0.4808, 0.9101], ["Zr", 0.3059, 0.6675, 0.8873], ["Zr", 0.6882, 0.2186, 0.9325], ["O", 0.9207, 0.5554, 0.766], ["Zr", 0.8122, 0.9957, 0.9313], ["O", 0.0213, 0.5185, 0.9604], ["O", 0.2948, 0.1262, 0.96], ["Zr", 0.1186, 0.467, 0.8129], ["O", 0.341, 0.7036, 0.6663], ["O", 0.5192, 0.1356, 0.8507], ["O", 0.4336, 0.4741, 0.723], ["O", 0.0587, 0.8335, 0.7817], ["Mg", 0.4427, 0.2468, 0.8747], ["N", 0.1622, 0.3255, 0.9592], ["Zr", 0.1589, 0.1729, 0.9355], ["N", 0.6534, 0.2793, 0.7206], ["O", 0.5498, 0.736, 0.7207], ["Zr", 0.7267, 0.549, 0.8588], ["O", 0.7843, 0.753, 0.8442], ["O", 0.0038, 0.4974, 0.6655], ["O", 0.6248, 0.0007, 0.7298], ["O", 0.8752, 0.6763, 0.9589], ["Zr", 0.7291, 0.8931, 0.7454], ["Zr", 0.4366, 0.4853, 0.9146], ["O", 0.4968, 0.6786, 0.8937], ["N", 0.1222, 0.1335, 0.7823], ["Zr", 0.5153, 0.8506, 0.6878], ["Zr", 0.7299, 0.2003, 0.7497], ["O", 0.6691, 0.3278, 0.6624], ["O", 0.0085, 0.5814, 0.8242], ["N", 0.9252, 0.3063, 0.7892], ["Zr", 0.019, 0.6946, 0.9326], ["O", 0.8076, 0.7942, 0.7774], ["O", 0.4007, 0.2599, 0.8312], ["O", 0.9473, 0.0651, 0.8388], ["O", 0.8204, 0.6826, 0.6661], ["Zr", 0.0113, 0.8423, 0.6867], ["O", 0.8654, 0.3526, 0.9083], ["O", 0.3749, 0.8221, 0.8524], ["O", 0.27, 0.6719, 0.7988], ["O", 0.9983, 0.0081, 0.6653], ["Mg", 0.662, 0.8094, 0.8667], ["O", 0.1051, 0.5925, 0.908], ["O", 0.9458, 0.3045, 0.8489], ["O", 0.3093, 0.2669, 0.9028], ["O", 0.3627, 0.858, 0.9077], ["O", 0.8894, 0.0738, 0.7283], ["Zr", 0.5558, 0.3655, 0.7457], ["Mg", 0.8245, 0.4518, 0.8022], ["O", 0.8443, 0.1872, 0.6657], ["Zr", 0.3231, 0.3318, 0.6887], ["O", 0.6531, 0.3011, 0.7793], ["N", 0.0926, 0.9065, 0.8386], ["Zr", 0.0545, 0.3922, 0.932], ["Zr", 0.9171, 0.7146, 0.7476], ["O", 0.4902, 0.5064, 0.9559], ["O", 0.6739, 0.3417, 0.9604], ["O", 0.8258, 0.8893, 0.8962], ["Zr", 0.5212, 0.9975, 0.8779], ["Zr", 0.303, 0.3093, 0.8005], ["O", 0.3884, 0.2074, 0.7737], ["Zr", 0.6487, 0.6488, 0.6935], ["Mg", 0.1579, 0.6588, 0.6847], ["N", 0.3522, 0.1957, 0.6634], ["Zr", 0.9742, 0.8525, 0.8766], ["O", 0.8343, 0.1841, 0.9572], ["Zr", 0.3758, 0.5884, 0.7497], ["Mg", 0.8363, 0.3541, 0.6858], ["O", 0.6793, 0.862, 0.9588], ["Zr", 0.4865, 0.1538, 0.8068], ["Zr", 0.9835, 0.1591, 0.6885], ["O", 0.1674, 0.5464, 0.8568], ["O", 0.5627, 0.4528, 0.8851], ["Zr", 0.6332, 0.6592, 0.8022], ["O", 0.1548, 0.3142, 0.6643], ["N", 0.9088, 0.6469, 0.886], ["O", 0.0911, 0.9298, 0.7249], ["O", 0.5035, 0.0102, 0.6653], ["O", 0.5283, 0.7039, 0.8313], ["O", 0.693, 0.5245, 0.813], ["Zr", 0.475, 0.8447, 0.8117], ["O", 0.1914, 0.8202, 0.9608], ["O", 0.771, 0.401, 0.8498], ["Zr", 0.961, 0.4832, 0.8709], ["O", 0.7003, 0.5639, 0.7335], ["O", 0.3941, 0.2232, 0.7181], ["O", 0.2001, 0.3515, 0.8319], ["O", 0.0157, 0.1933, 0.9082], ["O", 0.1158, 0.9063, 0.9124], ["O", 0.9822, 0.0151, 0.9578], ["Zr", 0.505, 0.1792, 0.6847], ["Zr", 0.3352, 0.9894, 0.9358], ["N", 0.6492, 0.8178, 0.667], ["O", 0.5066, 0.0372, 0.96], ["O", 0.6784, 0.0442, 0.9076], ["O", 0.9256, 0.322, 0.7255], ["O", 0.4954, 0.1433, 0.9075], ["O", 0.0057, 0.6673, 0.7124], ["O", 0.8411, 0.0352, 0.7833], ["O", 0.5438, 0.7681, 0.7751], ["O", 0.4683, 0.4911, 0.7811], ["O", 0.8227, 0.8119, 0.717], ["Mg", 0.0691, 0.2354, 0.8647], ["O", 0.6225, 0.0657, 0.7964], ["Zr", 0.0209, 0.2229, 0.76], ["Zr", 0.1523, 0.7912, 0.8138], ["Zr", 0.8183, 0.1356, 0.8212], ["O", 0.3533, 0.9458, 0.8017], ["O", 0.2034, 0.4181, 0.7731], ["O", 0.1575, 0.8255, 0.6641], ["Zr", 0.9842, 0.9577, 0.8052], ["Mg", 0.2205, 0.1058, 0.7438], ["O", 0.6497, 0.9698, 0.847], ["Mg", 0.0331, 0.5228, 0.7377], ["O", 0.2358, 0.6122, 0.7266], ["O", 0.4955, 0.4999, 0.6652], ["O", 0.1515, 0.2374, 0.7198]]}, "structure_after_r2scan": {"lattice_angstrom": [[9.567, 5.524, 0.0], [-9.567, 5.524, 0.0], [0.0, 0.0, 45.001]], "sites_fractional": [["Ga", 0.0008, 0.5003, 0.6241], ["Ga", 0.1676, 0.8347, 0.6226], ["Ga", 0.9994, 0.0036, 0.6234], ["Ga", 0.1635, 0.3332, 0.6233], ["Ga", 0.3344, 0.6709, 0.6249], ["Ga", 0.3339, 0.1695, 0.623], ["Ga", 0.4996, 0.4993, 0.6236], ["Ga", 0.666, 0.8314, 0.6258], ["Ga", 0.4996, 0.9997, 0.6225], ["Ga", 0.6665, 0.3362, 0.6212], ["Ga", 0.8305, 0.6661, 0.6244], ["Ga", 0.8316, 0.1689, 0.6235], ["N", 0.1678, 0.6678, 0.6093], ["N", 0.3337, 0.0009, 0.609], ["N", 0.1652, 0.1675, 0.6089], ["N", 0.3321, 0.5018, 0.6107], ["N", 0.5012, 0.8342, 0.6095], ["N", 0.5006, 0.3365, 0.6079], ["N", 0.6654, 0.6663, 0.6095], ["N", 0.8311, 0.0004, 0.6102], ["N", 0.6657, 0.1666, 0.6088], ["N", 0.8354, 0.5036, 0.6093], ["N", 0.9981, 0.8351, 0.6101], ["N", 0.9989, 0.3333, 0.6089], ["Ga", 0.167, 0.6665, 0.5661], ["Ga", 0.3335, 0.0002, 0.5657], ["Ga", 0.1664, 0.1668, 0.5658], ["Ga", 0.3332, 0.5006, 0.5665], ["Ga", 0.5003, 0.8332, 0.5662], ["Ga", 0.5001, 0.3341, 0.5653], ["Ga", 0.6666, 0.6668, 0.5662], ["Ga", 0.8326, 0.9997, 0.5664], ["Ga", 0.6667, 0.1663, 0.5655], ["Ga", 0.8342, 0.5012, 0.566], ["Ga", 0.9994, 0.8334, 0.5662], ["Ga", 1.0, 0.3334, 0.5659], ["N", 0.0, 0.5, 0.5516], ["N", 0.1667, 0.8333, 0.5516], ["N", 0.0, 0.0, 0.5516], ["N", 0.1667, 0.3333, 0.5516], ["N", 0.3333, 0.6667, 0.5516], ["N", 0.3333, 0.1667, 0.5516], ["N", 0.5, 0.5, 0.5516], ["N", 0.6667, 0.8333, 0.5516], ["N", 0.5, 0.0, 0.5516], ["N", 0.6667, 0.3333, 0.5516], ["N", 0.8333, 0.6667, 0.5516], ["N", 0.8333, 0.1667, 0.5516], ["Ga", 0.0, 0.5, 0.5081], ["Ga", 0.1667, 0.8333, 0.5081], ["Ga", 0.0, 0.0, 0.5081], ["Ga", 0.1667, 0.3333, 0.5081], ["Ga", 0.3333, 0.6667, 0.5081], ["Ga", 0.3333, 0.1667, 0.5081], ["Ga", 0.5, 0.5, 0.5081], ["Ga", 0.6667, 0.8333, 0.5081], ["Ga", 0.5, 0.0, 0.5081], ["Ga", 0.6667, 0.3333, 0.5081], ["Ga", 0.8333, 0.6667, 0.5081], ["Ga", 0.8333, 0.1667, 0.5081], ["N", 0.1667, 0.6667, 0.4938], ["N", 0.3333, 1.0, 0.4938], ["N", 0.1667, 0.1667, 0.4938], ["N", 0.3333, 0.5, 0.4938], ["N", 0.5, 0.8333, 0.4938], ["N", 0.5, 0.3333, 0.4938], ["N", 0.6667, 0.6667, 0.4938], ["N", 0.8333, 1.0, 0.4938], ["N", 0.6667, 0.1667, 0.4938], ["N", 0.8333, 0.5, 0.4938], ["N", 0.0, 0.8333, 0.4938], ["N", 1.0, 0.3333, 0.4938], ["Ga", 0.1667, 0.6667, 0.4503], ["Ga", 0.3333, 1.0, 0.4503], ["Ga", 0.1667, 0.1667, 0.4503], ["Ga", 0.3333, 0.5, 0.4503], ["Ga", 0.5, 0.8333, 0.4503], ["Ga", 0.5, 0.3333, 0.4503], ["Ga", 0.6667, 0.6667, 0.4503], ["Ga", 0.8333, 1.0, 0.4503], ["Ga", 0.6667, 0.1667, 0.4503], ["Ga", 0.8333, 0.5, 0.4503], ["Ga", 0.0, 0.8333, 0.4503], ["Ga", 1.0, 0.3333, 0.4503], ["N", 0.0, 0.5, 0.4361], ["N", 0.1667, 0.8333, 0.4361], ["N", 0.0, 0.0, 0.4361], ["N", 0.1667, 0.3333, 0.4361], ["N", 0.3333, 0.6667, 0.4361], ["N", 0.3333, 0.1667, 0.4361], ["N", 0.5, 0.5, 0.4361], ["N", 0.6667, 0.8333, 0.4361], ["N", 0.5, 0.0, 0.4361], ["N", 0.6667, 0.3333, 0.4361], ["N", 0.8333, 0.6667, 0.4361], ["N", 0.8333, 0.1667, 0.4361], ["Ga", 0.0, 0.5, 0.3926], ["Ga", 0.1667, 0.8333, 0.3926], ["Ga", 0.0, 0.0, 0.3926], ["Ga", 0.1667, 0.3333, 0.3926], ["Ga", 0.3333, 0.6667, 0.3926], ["Ga", 0.3333, 0.1667, 0.3926], ["Ga", 0.5, 0.5, 0.3926], ["Ga", 0.6667, 0.8333, 0.3926], ["Ga", 0.5, 0.0, 0.3926], ["Ga", 0.6667, 0.3333, 0.3926], ["Ga", 0.8333, 0.6667, 0.3926], ["Ga", 0.8333, 0.1667, 0.3926], ["N", 0.1667, 0.6667, 0.3784], ["N", 0.3333, 1.0, 0.3784], ["N", 0.1667, 0.1667, 0.3784], ["N", 0.3333, 0.5, 0.3784], ["N", 0.5, 0.8333, 0.3784], ["N", 0.5, 0.3333, 0.3784], ["N", 0.6667, 0.6667, 0.3784], ["N", 0.8333, 1.0, 0.3784], ["N", 0.6667, 0.1667, 0.3784], ["N", 0.8333, 0.5, 0.3784], ["N", 0.0, 0.8333, 0.3784], ["N", 1.0, 0.3333, 0.3784], ["H", 0.3333, 1.0, 0.3557], ["H", 0.1667, 0.1667, 0.3557], ["H", 0.3333, 0.5, 0.3557], ["H", 0.5, 0.8333, 0.3557], ["H", 0.6667, 0.6667, 0.3557], ["H", 0.6667, 0.1667, 0.3557], ["H", 0.8333, 0.5, 0.3557], ["H", 0.0, 0.8333, 0.3557], ["H", 1.0, 0.3333, 0.3557], ["Ga", 0.9984, 0.4973, 0.0007], ["Ga", 0.1687, 0.8315, 0.0011], ["Ga", 0.998, 0.9987, 0.9992], ["Ga", 0.1662, 0.33, 0.0002], ["Ga", 0.333, 0.6655, 0.0074], ["Ga", 0.3311, 0.1616, 0.0004], ["Ga", 0.5011, 0.4986, 0.9963], ["Ga", 0.6693, 0.8326, 0.9985], ["Ga", 0.5039, 0.0039, 0.0002], ["Ga", 0.6675, 0.3344, 0.9999], ["Ga", 0.8365, 0.6652, 0.998], ["Ga", 0.8352, 0.1674, 0.9992], ["N", 0.1656, 0.6641, 0.0156], ["N", 0.335, 0.9977, 0.0149], ["N", 0.1658, 0.163, 0.0147], ["N", 0.3361, 0.4992, 0.0139], ["N", 0.5019, 0.834, 0.0136], ["N", 0.4976, 0.332, 0.013], ["N", 0.668, 0.6644, 0.0123], ["N", 0.8332, 0.0003, 0.0141], ["N", 0.6699, 0.1678, 0.0145], ["N", 0.8341, 0.5002, 0.0145], ["N", 0.002, 0.8339, 0.0135], ["N", 0.0003, 0.3322, 0.0146], ["Ga", 0.1649, 0.6663, 0.0589], ["Ga", 0.3337, 0.0002, 0.0579], ["Ga", 0.1661, 0.1655, 0.0576], ["Ga", 0.3341, 0.4979, 0.0579], ["Ga", 0.5024, 0.8356, 0.058], ["Ga", 0.4997, 0.3334, 0.0568], ["Ga", 0.667, 0.666, 0.0563], ["Ga", 0.8338, 0.0007, 0.0572], ["Ga", 0.6679, 0.1675, 0.0575], ["Ga", 0.8331, 0.5004, 0.0575], ["Ga", 0.9996, 0.8337, 0.0571], ["Ga", 0.9995, 0.3327, 0.0575], ["N", 0.0, 0.5, 0.0719], ["N", 0.1667, 0.8333, 0.0719], ["N", 0.0, 0.0, 0.0719], ["N", 0.1667, 0.3333, 0.0719], ["N", 0.3333, 0.6667, 0.0719], ["N", 0.3333, 0.1667, 0.0719], ["N", 0.5, 0.5, 0.0719], ["N", 0.6667, 0.8333, 0.0719], ["N", 0.5, 0.0, 0.0719], ["N", 0.6667, 0.3333, 0.0719], ["N", 0.8333, 0.6667, 0.0719], ["N", 0.8333, 0.1667, 0.0719], ["Ga", 0.0, 0.5, 0.1154], ["Ga", 0.1667, 0.8333, 0.1154], ["Ga", 0.0, 0.0, 0.1154], ["Ga", 0.1667, 0.3333, 0.1154], ["Ga", 0.3333, 0.6667, 0.1154], ["Ga", 0.3333, 0.1667, 0.1154], ["Ga", 0.5, 0.5, 0.1154], ["Ga", 0.6667, 0.8333, 0.1154], ["Ga", 0.5, 0.0, 0.1154], ["Ga", 0.6667, 0.3333, 0.1154], ["Ga", 0.8333, 0.6667, 0.1154], ["Ga", 0.8333, 0.1667, 0.1154], ["N", 0.1667, 0.6667, 0.1297], ["N", 0.3333, 1.0, 0.1297], ["N", 0.1667, 0.1667, 0.1297], ["N", 0.3333, 0.5, 0.1297], ["N", 0.5, 0.8333, 0.1297], ["N", 0.5, 0.3333, 0.1297], ["N", 0.6667, 0.6667, 0.1297], ["N", 0.8333, 1.0, 0.1297], ["N", 0.6667, 0.1667, 0.1297], ["N", 0.8333, 0.5, 0.1297], ["N", 0.0, 0.8333, 0.1297], ["N", 1.0, 0.3333, 0.1297], ["Ga", 0.1667, 0.6667, 0.1731], ["Ga", 0.3333, 1.0, 0.1731], ["Ga", 0.1667, 0.1667, 0.1731], ["Ga", 0.3333, 0.5, 0.1731], ["Ga", 0.5, 0.8333, 0.1731], ["Ga", 0.5, 0.3333, 0.1731], ["Ga", 0.6667, 0.6667, 0.1731], ["Ga", 0.8333, 1.0, 0.1731], ["Ga", 0.6667, 0.1667, 0.1731], ["Ga", 0.8333, 0.5, 0.1731], ["Ga", 0.0, 0.8333, 0.1731], ["Ga", 1.0, 0.3333, 0.1731], ["N", 0.0, 0.5, 0.1874], ["N", 0.1667, 0.8333, 0.1874], ["N", 0.0, 0.0, 0.1874], ["N", 0.1667, 0.3333, 0.1874], ["N", 0.3333, 0.6667, 0.1874], ["N", 0.3333, 0.1667, 0.1874], ["N", 0.5, 0.5, 0.1874], ["N", 0.6667, 0.8333, 0.1874], ["N", 0.5, 0.0, 0.1874], ["N", 0.6667, 0.3333, 0.1874], ["N", 0.8333, 0.6667, 0.1874], ["N", 0.8333, 0.1667, 0.1874], ["Ga", 0.0, 0.5, 0.2309], ["Ga", 0.1667, 0.8333, 0.2309], ["Ga", 0.0, 0.0, 0.2309], ["Ga", 0.1667, 0.3333, 0.2309], ["Ga", 0.3333, 0.6667, 0.2309], ["Ga", 0.3333, 0.1667, 0.2309], ["Ga", 0.5, 0.5, 0.2309], ["Ga", 0.6667, 0.8333, 0.2309], ["Ga", 0.5, 0.0, 0.2309], ["Ga", 0.6667, 0.3333, 0.2309], ["Ga", 0.8333, 0.6667, 0.2309], ["Ga", 0.8333, 0.1667, 0.2309], ["N", 0.1667, 0.6667, 0.2451], ["N", 0.3333, 1.0, 0.2451], ["N", 0.1667, 0.1667, 0.2451], ["N", 0.3333, 0.5, 0.2451], ["N", 0.5, 0.8333, 0.2451], ["N", 0.5, 0.3333, 0.2451], ["N", 0.6667, 0.6667, 0.2451], ["N", 0.8333, 1.0, 0.2451], ["N", 0.6667, 0.1667, 0.2451], ["N", 0.8333, 0.5, 0.2451], ["N", 0.0, 0.8333, 0.2451], ["N", 1.0, 0.3333, 0.2451], ["H", 0.3333, 1.0, 0.2677], ["H", 0.1667, 0.1667, 0.2677], ["H", 0.3333, 0.5, 0.2677], ["H", 0.5, 0.8333, 0.2677], ["H", 0.6667, 0.6667, 0.2677], ["H", 0.6667, 0.1667, 0.2677], ["H", 0.8333, 0.5, 0.2677], ["H", 0.0, 0.8333, 0.2677], ["H", 1.0, 0.3333, 0.2677], ["O", 0.2512, 0.4658, 0.9095], ["Zr", 0.3074, 0.6549, 0.8875], ["Zr", 0.6896, 0.2081, 0.9322], ["O", 0.9226, 0.5398, 0.7644], ["Zr", 0.8151, 0.9852, 0.9309], ["O", 0.022, 0.5094, 0.9602], ["O", 0.2958, 0.1169, 0.9599], ["Zr", 0.1251, 0.4521, 0.8128], ["O", 0.34, 0.7032, 0.6661], ["O", 0.5259, 0.1211, 0.8502], ["O", 0.4348, 0.4649, 0.7233], ["O", 0.0636, 0.8158, 0.7824], ["Mg", 0.447, 0.2339, 0.8743], ["N", 0.1636, 0.3177, 0.9593], ["Zr", 0.1615, 0.1648, 0.9358], ["N", 0.661, 0.2709, 0.7196], ["O", 0.5528, 0.7261, 0.7209], ["Zr", 0.7318, 0.535, 0.8587], ["O", 0.7879, 0.7388, 0.844], ["O", 0.0061, 0.497, 0.6642], ["O", 0.6206, 0.9869, 0.7297], ["O", 0.8778, 0.6703, 0.9586], ["Zr", 0.7314, 0.882, 0.7459], ["Zr", 0.4393, 0.4722, 0.9142], ["O", 0.4975, 0.665, 0.8936], ["N", 0.1307, 0.1186, 0.7828], ["Zr", 0.5155, 0.8438, 0.6889], ["Zr", 0.741, 0.1902, 0.7472], ["O", 0.6697, 0.3271, 0.6619], ["O", 0.0152, 0.5653, 0.8229], ["N", 0.931, 0.2906, 0.7887], ["Zr", 0.02, 0.6825, 0.9324], ["O", 0.8122, 0.7784, 0.7767], ["O", 0.4106, 0.2478, 0.8308], ["O", 0.9546, 0.0486, 0.8397], ["O", 0.8219, 0.6793, 0.666], ["Zr", 0.0087, 0.8422, 0.6872], ["O", 0.8676, 0.3407, 0.908], ["O", 0.3775, 0.8088, 0.8524], ["O", 0.2806, 0.6552, 0.7979], ["O", 0.9965, 0.0088, 0.6663], ["Mg", 0.6646, 0.7928, 0.8669], ["O", 0.1064, 0.5793, 0.9077], ["O", 0.9529, 0.2906, 0.8486], ["O", 0.3108, 0.2533, 0.9025], ["O", 0.3653, 0.8467, 0.9078], ["O", 0.88, 0.0735, 0.7296], ["Zr", 0.5635, 0.3552, 0.7459], ["Mg", 0.8317, 0.438, 0.8012], ["O", 0.8446, 0.1871, 0.6649], ["Zr", 0.3232, 0.3239, 0.6896], ["O", 0.6614, 0.2869, 0.7781], ["N", 0.0994, 0.8914, 0.8389], ["Zr", 0.0552, 0.3819, 0.9318], ["Zr", 0.9225, 0.703, 0.7475], ["O", 0.491, 0.496, 0.9557], ["O", 0.6764, 0.3329, 0.9599], ["O", 0.827, 0.8754, 0.8966], ["Zr", 0.5253, 0.984, 0.8777], ["Zr", 0.3124, 0.2975, 0.8007], ["O", 0.3969, 0.1954, 0.7735], ["Zr", 0.6493, 0.6396, 0.6939], ["Mg", 0.1564, 0.6601, 0.6833], ["N", 0.3531, 0.1891, 0.6637], ["Zr", 0.9779, 0.842, 0.8763], ["O", 0.8372, 0.177, 0.9571], ["Zr", 0.3804, 0.5805, 0.7509], ["Mg", 0.8393, 0.3573, 0.685], ["O", 0.6803, 0.8544, 0.9587], ["Zr", 0.4953, 0.1397, 0.8061], ["Zr", 0.9817, 0.1654, 0.6897], ["O", 0.1728, 0.5356, 0.8563], ["O", 0.5667, 0.4402, 0.8849], ["Zr", 0.6408, 0.6467, 0.8026], ["O", 0.1565, 0.3121, 0.6651], ["N", 0.9133, 0.6355, 0.8857], ["O", 0.0913, 0.9183, 0.7261], ["O", 0.5061, 0.0047, 0.6652], ["O", 0.5326, 0.6891, 0.8313], ["O", 0.703, 0.513, 0.8126], ["Zr", 0.4822, 0.8317, 0.812], ["O", 0.1927, 0.8114, 0.9607], ["O", 0.7771, 0.3882, 0.8494], ["Zr", 0.9658, 0.4686, 0.8701], ["O", 0.7049, 0.5528, 0.7318], ["O", 0.4004, 0.2165, 0.7181], ["O", 0.2072, 0.3376, 0.8321], ["O", 0.0172, 0.1811, 0.9085], ["O", 0.1197, 0.8962, 0.9119], ["O", 0.985, 0.0067, 0.9579], ["Zr", 0.5104, 0.1749, 0.6844], ["Zr", 0.3357, 0.9793, 0.935], ["N", 0.6487, 0.8125, 0.6674], ["O", 0.5072, 0.0285, 0.9597], ["O", 0.6821, 0.0344, 0.9079], ["O", 0.9362, 0.3191, 0.7219], ["O", 0.4976, 0.1306, 0.9069], ["O", 0.01, 0.6605, 0.7116], ["O", 0.8508, 0.0169, 0.7846], ["O", 0.5533, 0.7588, 0.7755], ["O", 0.478, 0.4793, 0.7811], ["O", 0.8263, 0.8064, 0.717], ["Mg", 0.0754, 0.2213, 0.8647], ["O", 0.6304, 0.0502, 0.7968], ["Zr", 0.029, 0.2067, 0.7611], ["Zr", 0.1605, 0.777, 0.8144], ["Zr", 0.8243, 0.1196, 0.8213], ["O", 0.3603, 0.9316, 0.8015], ["O", 0.2106, 0.4015, 0.7732], ["O", 0.1535, 0.8262, 0.6636], ["Zr", 0.9903, 0.9416, 0.8052], ["Mg", 0.2291, 0.0935, 0.7442], ["O", 0.6542, 0.9541, 0.8475], ["Mg", 0.041, 0.5163, 0.7361], ["O", 0.2441, 0.605, 0.7274], ["O", 0.4957, 0.494, 0.6654], ["O", 0.1503, 0.2223, 0.7202]]}, "definitions": "The barrier for holes is the channel's valence edge less the insulator's, and that for electrons is the insulator's conduction edge less the channel's. By our own rule, the glass's valence edge passes over one filled level for every 20 anions, which in oxides usually puts it 0.2 to 0.7 eV under the highest, and with nitrogen can put it further. Its conduction edge passes over up to as many empty levels that are spread over fewer than ten atoms.", "run_times": ["r²SCAN and HSE06 on the channel's crystal (4 atoms): 11 s on 16 vCPUs (Intel Xeon).", "melt, quench and vibrations of the glass with PET-MAD, 6 runs (106 atoms): 839 to 1,718 s each on 4 vCPUs (AMD EPYC, Intel Xeon).", "r²SCAN relaxation of the glass in the DFT code, 6 runs (106 atoms): 170 to 974 s each on 16 vCPUs (AMD EPYC, Intel Xeon).", "levels of the glass in the DFT code, once with HSE06 and twice with dielectric-dependent PBE0, 6 runs (106 atoms): 231 to 317 s each on 16 vCPUs (AMD EPYC).", "melt and quench of the insulator on the channel with PET-MAD, 10 runs (285 atoms): 745 to 1,762 s each on 16 vCPUs (AMD EPYC, Intel Xeon).", "r²SCAN relaxation of the stack in the DFT code, 10 runs (375 atoms): 302 to 993 s each on 16 vCPUs (AMD EPYC, Intel Xeon)."]}